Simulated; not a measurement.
{"formula": "ScOsB2", "space_group": "Pnma", "property": "electric field gradients and quadrupole couplings", "method": {"name": "r²SCAN", "program": "dft", "known_error": "These runs use's own PAW data, which differ from the ground state's."}, "notes": ["The gradients are for atoms at rest. Vzz is the tensor's principal value of largest size. A coupling is the size of eQVzz/h, for the isotope's tabulated quadrupole moment Q (Stone, IAEA, INDC(NDS)-0833, 2021).", "Spin–orbit coupling is left out, which can move the gradients at and beside Os. In our tests it moved some heavy elements' by next to nothing, and Bi's in Bi₂Se₃ by over half.", "We haven't compared a gradient at Os with measurement, so the known error doesn't cover it."], "caution": "Some of these results are doubtful; see the notes after them.", "structure": {"cell": {"a": 5.641, "b": 5.181, "c": 6.164}, "sites": [["Sc", "4c", 0.0106, 0.25, 0.1712], ["Os", "4c", 0.1775, 0.25, 0.6796], ["B", "8d", 0.1453, 0.5807, 0.4667]], "relaxed_in": "r²SCAN", "starting_structure": "a calculated one from the Materials Project"}, "values": {"sites": {"Sc": {"Vzz_1e21_V_per_m2": 1.31, "asymmetry": 0.71, "isotope": "45Sc", "quadrupole_coupling_size_MHz": 6.99, "highest_NQR_line_MHz": 1.42}, "Os": {"Vzz_1e21_V_per_m2": 17.2, "asymmetry": 0.49, "Vzz_axis": "at 82° to its shortest bond (to B)", "isotope": "189Os", "quadrupole_coupling_size_MHz": 357, "highest_NQR_line_MHz": 186}, "B": {"Vzz_1e21_V_per_m2": -0.52, "asymmetry": 0.71, "isotope": "11B", "quadrupole_coupling_size_MHz": 0.51, "highest_NQR_line_MHz": 0.276}}}, "ground_state": {"method": "r²SCAN", "program": "dft", "energy_above_hull_meV_per_atom": 0, "magnetic_order": "none"}, "notes_on_the_results": {"notes": ["By Löwdin's projections in the DFT code, Os's d orbitals hold 6.85 electrons, and dxy + dx²−y² − (dxz + dyz)/2 − dz² is −0.19, with z along the axis of Vzz. These counts move charge from anions to cations, so they compare only between sites with like neighbours, and to about 0.03 electron. A positive imbalance makes Vzz more positive, but uneven p orbitals, which aren't counted, often outweigh it.", "At Sc and B, a coarser mesh of k-points may change the gradient by up to a quarter, or by 0.04 × 10²¹ V/m² where it is small."]}, "run_times": {"this_property": ["r²SCAN single point with electric field gradients (16 atoms, 1,008 k-points): 33 s on 4 vCPUs (Intel Xeon).", "r²SCAN single point with electric field gradients on a coarser k-mesh as a check (16 atoms, 504 k-points): 55 s on 4 vCPUs (Intel Xeon).", "r²SCAN single point (16 atoms, 504 k-points): 10 s on 16 vCPUs (AMD EPYC).", "Together these used 8.5 vCPU-minutes."]}}